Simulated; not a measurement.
{"formula": "LiCu3TiS4", "space_group": "P-43m", "property": "a U for most anions' p and metals' d shells, and the gap", "method": {"name": "ACBN0, starting from the crystal as relaxed in r²SCAN", "program": "Octopus 16.4; Quantum ESPRESSO 7.5", "run_in": "PBEsol+U by ACBN0", "as_run": ["Octopus calculated a U, less its J, for each shell below, from its own orbitals and occupations by ACBN0, self-consistently in PBEsol, without spin or spin–orbit coupling and with no atom moved."], "by_quantity": ["band gap: PBEsol with ACBN0's U's"], "in_general": "ACBN0 gives most anions' p shells and most metals' filled or filling d shells a U, from their Hartree–Fock energy, self-consistently in PBEsol without spin–orbit coupling. Its orbitals aren't orthogonalised, which can change gaps by 1 eV. A magnet starts from its ground state's order, and its orbitals' states aren't searched. On 67 crystals, four magnetic, our tests missed measured gaps by 0.5 eV on average, and by up to 2.4. Octopus calculates the U's and the bands, and Quantum ESPRESSO checks the gap with the same U's. Our own scripts read the gaps from them."}, "notes": ["Octopus calculated a U, less its J, for each shell below, from its own orbitals and occupations by ACBN0, self-consistently in PBEsol, without spin or spin–orbit coupling and with no atom moved.", "Hubbard U: Cu 3d 7.61, Ti 3d 0.29 and S 3p 1.57 eV. No other shell gets one. A state counts towards a U by its share on that shell, so the U is smaller, often by half, where the shell's band mixes with another.", "The band edges were sought on the k-mesh, and at the ground state's own edges and nearest valleys."], "structure": {"cell": {"a": 5.475}, "sites": [["Li", "1a", 0, 0, 0], ["Cu", "3c", 0, 0.5, 0.5], ["Ti", "1b", 0.5, 0.5, 0.5], ["S", "4e", 0.2603, 0.2603, 0.2603]], "relaxed_in": "r²SCAN", "starting_structure": "a calculated one, made by putting other elements into a structure from the Materials Project or the Crystallography Open Database and relaxing it with the learned potential PET-OMat"}, "values": {"band_gap_by_ACBN0_in_eV": 1.92, "mean_U_of_the_most_electronegative_anion's_p_shell_by_ACBN0_in_eV": 1.6}, "notes_on_the_results": {"notes": ["Band gap: those U's give 1.92 eV (Quantum ESPRESSO, which checks it, gives 1.93 eV). It is indirect, and the least direct one is 2.36 eV. In plain PBEsol, on the same structure, the gap is 1.52 eV."]}, "run_times": {"this_calculation": ["Octopus, PBEsol ACBN0 self-consistent DFT+U ground state with a second run without U (9 atoms, 4×4×4 k-mesh, 32×32×32 real-space grid): 15 min on 16 vCPUs (AMD EPYC)."]}}